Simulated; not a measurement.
{"formula": "LiMgRhO4", "space_group": "Imma", "property": "band gap", "method": {"name": "HSE06, without phonons or spin–orbit coupling", "program": "dft", "known_error": "In our one test on a magnet of a 4d or 5d metal HSE06's gap was about 2 eV wider than the measured one, and in 44 magnetic insulators of 3d metals it missed by 0.7 eV on average."}, "notes": ["Whether the gap is direct is judged in the zone of the magnetic cell, which is twice as large as the crystal's primitive cell and folds its bands.", "The remaining notes are on the crystal's structure and ground state.", "r²SCAN can choose the wrong magnetic order, or give one to a crystal that really has none."], "caution": "Some of these results are doubtful; see the notes after them.", "values": {"band_gap_eV": 1.88, "gap_type": "indirect", "least_direct_gap_eV": 1.97}, "structure": {"cell": {"a": 6.009, "b": 6.039, "c": 8.3}, "sites": [["Li", "4e", 0, 0.25, 0.6361], ["Mg", "4c", 0.25, 0.25, 0.25], ["Rh", "4a", 0, 0, 0], ["O", "8h", 0, 0.0183, 0.2275], ["O", "8i", 0.2195, 0.25, 0.0014]], "relaxed_in": "r²SCAN", "starting_structure": "a calculated one from the Alexandria database"}, "ground_state": {"method": "r²SCAN", "program": "dft", "energy_above_hull_meV_per_atom": 47, "band_gap_eV": 0.57, "magnetic_order": "antiferromagnetic"}, "notes_on_the_results": {"notes": ["HSE06 can hold up moments and open a false gap in a compound of a 4d or 5d metal that is really a metal, as many ruthenates and molybdates are.", "The remaining notes are on the crystal's structure and ground state.", "The ground state leaves out spin–orbit coupling, which is strong on Rh, and can change or remove the moments, and with them the order and any gap."]}, "run_times": {"this_property": ["HSE06 single point with band energies (28 atoms, 24 k-points, bands at 5 k-points, spin-polarised): 57 s on 16 vCPUs (Intel Xeon)."]}}